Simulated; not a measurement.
{"step": "cyclo[CH(SiCl3)CHCHCHCH]* → cyclo[CH(SiCl2)CHCHCHCH]* + Cl*", "face": "C54-TiSi₂(131)", "about": "Part of a network of reactions for the thermal atomic layer deposition of TiSi2 on itself. The slab was cut from the crystal at rev-vdW-DF2's lattice (a = 4.805, b = 8.267, c = 8.541 Å), and is 7.5 Å thick, with its lowest 50% of atoms held and Si and Ti outermost. In rev-vdW-DF2 its surface energy is 10% above that of the lowest face that was tried, (111), at chemical potentials midway between those of the film's equilibria with its two neighbouring solids. In rev-vdW-DF2's tests of this slab with Cl, CO and an adatom, a finer k-mesh than the energies' moved an energy of adsorption by up to 0.01 eV (0.8%), a wider cell (where the site was the same) by 0.008 eV (0.5%), and more held layers by 0.01 eV (0.7%), where the percentages are of those energies' mean size. By rev-vdW-DF2's static energies this ending would take up more Si even at the film's Si-poor limit, so a lone fragment here binds to a face that would probably be partly covered. The film is taken to be this form of the crystal, though it may grow in another, or be amorphous.", "method": "Plane-wave PAW DFT in our DFT code. rev-vdW-DF2 made the structures and vibrations, from starts that learned potentials proposed, and r²SCAN+rVV10, optB88-vdW and RPBE are single points on those structures. optB88-vdW is close kin to rev-vdW-DF2, so their agreement shows little, and RPBE has no dispersion, so it binds large fragments too weakly. A star marks what is adsorbed. Each fragment is alone in its cell on a clean face, where a film that grows is crowded and rough. Energies are electronic, with no zero-point energy unless they say so. The slab is Ti24Si48, with its lowest 36 atoms held, in a cell of 1.11 nm² by 27.5 Å, with a dipole correction. Its k-mesh is 2×2 shifted for structures and 3×3 shifted for energies, which are extrapolated from a Gaussian smearing of 0.2 eV. Each energy had a search for lower electronic states. rev-vdW-DF2's also tested for a magnet, and the other methods have spin only where it found one. Wavenumbers are with the slab held still, so by the reduced mass the stretch of a bond to one of its atoms is too low, by up to about half where that atom is much the lighter. Reactants and products are each at their lowest found, and apart, from runs that aren't among those timed here. For a metal complex that any cycle doses, a whole silane, H2, O2, O3 and N2O, that is only among the forms in which it lands from the gas. Free molecules and solids were relaxed in rev-vdW-DF2 too, in cells and meshes of their own, and each method has one cutoff for them and the slab. Atoms count as bonded within 1.22 times the sum of their covalent radii plus 0.1 Å, and hollows of different stacking aren't told apart.", "search": "The learned potential PET-MAD began 18 scans and 40 guesses with the bonds half made, and refined the lowest, which it also tried at 24 other places. Another learned potential climbed from 32 copies of the lowest tops. DFT tried 2 of the lowest paths, and a lower one may exist. Moves between sites and conformers are taken to be faster than the step. One calculator jumped between all these structures, which is the likely cause of any warning on its trajectory's energy.", "known_errors": ["Against 15 barriers of small molecules on Ru, Rh, Ir and NiAl, derived from measurements (three are those of functionals that match molecular beams, one of them RPBE), the mean absolute error was 0.41 eV (46% of the mean size) in rev-vdW-DF2, 0.50 (55%) in r²SCAN+rVV10, 0.35 (39%) in optB88-vdW and 0.16 (18%) in RPBE. On average rev-vdW-DF2 put the 7 from the gas 0.56 eV (77%) too low, the 5 splittings on the surface 0.29 eV (31%) too low and the 3 recombinations 0.28 eV (22%) too high. In rev-vdW-DF2, 29 differences between them of over 0.2 eV (0.87 on average) were 58% off, and 86% had the right sign. So rev-vdW-DF2 missed our pass mark (0.2 eV and 25%, with differences under 50% off and 85% right in sign). RPBE met it. Trends between faces are barely tested. No measured case had a halogen, a precursor or a large ligand, or was on Mo or a silicide.", "A random 162 steps were searched again on PET-MAD alone, about three times as hard and from another seed. In rev-vdW-DF2 its top was over 0.1 eV lower (about 14% of a typical barrier) in 24, and that much higher in 11. Only 10 of the lower ones were converged saddles that lead to the products, and those were at most 0.5 eV lower.", "As a test of the program alone, VASP made r²SCAN+rVV10 single points on the same structures for 1099 steps of smaller fragments without spin. Its barriers differed from our DFT code's by a mean 0.004 eV (0.6% of their mean size), and by at most 0.03."], "outcome": "The top is a saddle that was converged on DFT's forces, with a negative curvature along its mode. DFT relaxations from its two sides gave the structures before and after it. Those could stop at 0.05 eV/Å, so either may be a shelf and no true minimum.", "top_above_the_reactants_eV": {"rev-vdW-DF2": 0.49, "r²SCAN+rVV10": 0.5, "optB88-vdW": 0.44, "RPBE": 0.67, "range": "0.23 eV, 44% of their mean size (0.06 eV without RPBE)"}, "top_above_the_free_molecule_eV": {"rev-vdW-DF2": -1.41, "r²SCAN+rVV10": -1.41, "optB88-vdW": -1.46, "RPBE": 0.48, "range": "1.94 eV, 163% of their mean size (0.05 eV without RPBE)", "signs": "differ, but only by RPBE's"}, "reaction_energy_eV": {"rev-vdW-DF2": -2.09, "r²SCAN+rVV10": -2.09, "optB88-vdW": -2.05, "RPBE": -1.74, "range": "0.35 eV, 18% of their mean size (0.04 eV without RPBE)", "signs": "agree"}, "rates": {"about": "By transition-state theory, at kT/h over the highest in free energy of the top and the two sides, with no tunnelling, diffusion or count of equivalent paths. Where two fragments meet, a constant is per site, and is to be multiplied by both coverages. The adsorbate's atoms vibrate harmonically on a rigid slab, with imaginary modes and those under 50 cm⁻¹ raised to that, which understates the entropy of what is loosely bound.", "°C": [200, 300, 400], "forward": {"rev-vdW-DF2_zero_point_change_to_the_top_eV": -0.01, "rev-vdW-DF2_prefactor_over_the_top_at_300_°C_per_s": "1.5e+12", "log10_rate_constant_per_s": {"rev-vdW-DF2": [7.0, 7.9, 8.6], "r²SCAN+rVV10": [6.9, 7.9, 8.5], "optB88-vdW": [7.6, 8.4, 9.0], "RPBE": [5.1, 6.4, 7.2], "range": [2.5, 2.0, 1.8], "range_without_RPBE": [0.7, 0.5, 0.5]}}, "backward": {"rev-vdW-DF2_zero_point_change_to_the_top_eV": 0.03, "rev-vdW-DF2_prefactor_over_the_top_at_300_°C_per_s": "1.2e+12", "log10_rate_constant_per_s": {"rev-vdW-DF2": [-15.7, -10.9, -7.5], "r²SCAN+rVV10": [-15.8, -11.0, -7.6], "optB88-vdW": [-14.7, -10.0, -6.8], "RPBE": [-13.8, -9.3, -6.2], "range": [2.0, 1.7, 1.4], "range_without_RPBE": [1.1, 1.0, 0.8]}}, "from_the_gas": {"about": "Of an ideal gas that is trapped at every collision, and then either leaves or takes this step, on 15 sites a nm².", "collisions_per_site_and_s_at_10_Pa": [5700.0, 5200.0, 4800.0], "log10_chance_per_collision": {"rev-vdW-DF2": [0.0, 0.0, 0.0], "r²SCAN+rVV10": [0.0, 0.0, 0.0], "optB88-vdW": [0.0, 0.0, 0.0], "RPBE": [-11.9, -11.0, -10.3], "range": [11.9, 11.0, 10.3], "range_without_RPBE": [0.0, 0.0, 0.0]}}}, "in_rev-vdW-DF2": {"apart": {"cyclo[CH(SiCl3)CHCHCHCH]*": "Cl to 1 Ti; C to 1 Si and 1 Ti; C to 1 Ti (×3)", "Cl*": "Cl to 1 Ti", "cyclo[CH(SiCl2)CHCHCHCH]*": "Si to 1 Si and 2 Ti; Cl to 1 Ti; C to 1 Si; C to 2 Ti; C to 1 Ti"}, "along_the_path": {"before": {"eV_against_the_top_on_the_structures_mesh": -0.2, "parting_Si2–Cl3_Å": 2.11, "bonded": "Cl to 1 Ti (×2); C to 1 Si (×2)"}, "top": {"eV_against_the_top_on_the_structures_mesh": 0.0, "parting_Si2–Cl3_Å": 2.24, "bonded": "Cl to 1 Ti (×2); C to 1 Si (×2)"}, "after": {"eV_against_the_top_on_the_structures_mesh": -1.0, "parting_Si2–Cl3_Å": 3.98, "bonded": "Si to 1 Si and 1 Ti; Cl to 1 Ti (×2); H to 1 Ti; C to 1 Si (×2)"}}, "at_the_top": {"bonds_to_the_slab_Å": {"Cl3–Ti(s)": [2.54], "Cl4–Ti(s)": [2.53], "C7–Si(s)": [1.95], "C9–Si(s)": [2.0]}, "own_bonds_Å": {"Cl1–Si2": 2.07, "Si2–Cl3": 2.24, "Si2–Cl4": 2.18, "Si2–C5": 1.89, "C5–C7": 1.55, "C7–C9": 1.54, "C9–C11": 1.49, "C5–C13": 1.5, "C11–C13": 1.35}, "bader_charge_e": -1.52, "bader_charges_e": {"Cl1": -0.72, "Si2": 2.41, "Cl3": -0.7, "Cl4": -0.73, "C5": -0.67, "C7": -0.57, "C9": -0.52, "C11": -0.03, "C13": -0.04}, "work_function_eV": {"clean": 4.38, "with_it": 4.29}, "d_band_centre_of_the_bonded_atoms_when_clean_eV": 0.95, "largest_move_of_a_slab_atom_Å": 0.18, "wavenumbers_cm-1": "132i 55 66 74 82 100 121 145 185 203 218 222 255 327 380 398 435 493 590 652 728 753 788 903 912 937 990 1008 1035 1048 1083 1096 1160 1216 1264 1303 1547 2502 2881 2951 3078 3114", "structure_Å": "Cl1 0.00 0.00 4.81; Si2 0.18 -0.04 2.75; Cl3 -1.94 -0.65 2.39; Cl4 1.09 1.93 2.51; C5 1.48 -1.33 2.27; H6 1.99 -0.76 1.42; C7 0.84 -2.66 1.83; H8 0.08 -2.95 2.58; C9 2.03 -3.64 1.91; H10 1.73 -4.67 2.14; C11 2.91 -3.03 2.94; H12 3.75 -3.55 3.39; C13 2.58 -1.75 3.20; H14 3.12 -1.06 3.86; Ti(s) -2.44 -1.39 0.01; Ti(s) 1.24 1.80 -0.01; Si(s) 0.01 -2.54 0.06; Si(s) 2.79 -3.72 0.06"}}, "notes": ["cyclo[CH(SiCl3)CHCHCHCH]* is taken as it lands from the gas, with no full bond from its Si to the slab. A form with one may be much lower, and may be the one in which it lands on another face."], "run_times": ["a search for a fragment's poses with the learned potential PET-MAD (86 atoms): 754 s on 16 vCPUs (AMD EPYC).", "a search for a step's saddles with the learned potential PET-MAD (86 atoms): 624 s on 16 vCPUs (Intel Xeon).", "rev-vdW-DF2 search for a saddle and its ends in our DFT code, with the learned potential PET-MAD choosing the steps (86 atoms): 465 s on 16 vCPUs (AMD EPYC).", "rev-vdW-DF2 relaxation of a slab in our DFT code (72 atoms): 31 s on 16 vCPUs (AMD EPYC).", "rev-vdW-DF2 single point on a slab in our DFT code, with a search for lower electronic states, 3 runs (72 to 86 atoms): 82 to 1,055 s each on 16 vCPUs (Intel Xeon).", "r²SCAN+rVV10 single point on a slab in our DFT code, with a search for lower electronic states, 2 runs (72 to 86 atoms): 293 to 417 s each on 16 vCPUs (Intel Xeon).", "optB88-vdW single point on a slab in our DFT code, with a search for lower electronic states, 2 runs (72 to 86 atoms): 39 to 135 s each on 16 vCPUs (AMD EPYC, Intel Xeon).", "RPBE single point on a slab in our DFT code, with a search for lower electronic states, 2 runs (72 to 86 atoms): 38 to 40 s each on 16 vCPUs (AMD EPYC).", "searches for saddles and their ends with a learned potential, and not DFT (86 atoms): 23 s on one shared H100.", "rev-vdW-DF2 force constants of an adsorbate by finite differences in our DFT code, 3 runs (86 atoms): 380 to 1,254 s each on 16 vCPUs (AMD EPYC, Intel Xeon)."]}